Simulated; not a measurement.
{"formula": "BaSrMgAs2", "space_group": "Cmc2_1", "property": "large polarons", "method": {"name": "r²SCAN+rVV10, by Fröhlich's model and Feynman's solution of it, from the band masses, the Born charges and the vibrations at Γ, with the response to a field in r²SCAN", "program": "dft", "known_error": "In our tests on six simple semiconductors and halides, the electrons' coupling lay within 20% of the value that follows from measurements in five (listed by Devreese, arXiv:cond-mat/0004497) and was half of it in CuCl (whose measured phonon we took from memory), and holes, edges of d or f bands and compounds of Pb, Bi or Po weren't tested."}, "notes": ["Spin–orbit coupling is left out. Where an edge is made of the levels of As, other than s levels, it can change that carrier's mass severalfold, and the other values change with the mass.", "Masses are in electron masses, at the polar phonons' energy from each band edge, and α is the Fröhlich coupling. The model leaves out short-range forces, which can trap a carrier whatever its α.", "Here k is in the reciprocal vectors of the cell that is given.", "The remaining notes are on the crystal's structure and ground state.", "The gap in r²SCAN+rVV10 is typically 20 to 30% too narrow, by our tests."], "caution": "Some of these results are doubtful; see the notes after them.", "structure": {"cell": {"a": 4.466, "b": 16.452, "c": 8.246}, "sites": [["Ba", "4a", 0, 0.0503, 0], ["Sr", "4a", 0, 0.2022, 0.3407], ["Mg", "4a", 0, 0.4037, 0.1393], ["As", "4a", 0, 0.1781, 0.7082], ["As", "4a", 0, 0.4428, 0.8085]], "relaxed_in": "r²SCAN+rVV10", "starting_structure": "a calculated one from the Open Quantum Materials Database"}, "values": {"electron_frohlich_coupling": null, "electron_polaron_binding_meV": null, "electron_polaron_mass_m_e": null, "hole_frohlich_coupling": 1.18, "hole_polaron_binding_meV": 29, "hole_polaron_mass_m_e": 0.71, "mean_longitudinal_polar_phonon_meV": 24}, "ground_state": {"method": "r²SCAN+rVV10", "program": "dft", "energy_above_hull_meV_per_atom": 50, "magnetic_order": "none"}, "notes_on_the_results": {"notes": ["ε∞ is 7.85 and ε₀ is 14.7, and 1/ε∞ − 1/ε₀, as a mean over directions, is 0.0594. The longitudinal polar modes that screen most lie between 18 and 35 meV.", "Electrons, at the zone-boundary point k = (0, 1, 0): the conductivity mass is 0.48, and α uses ⟨√m⟩² = 0.55. Summed over the polar modes, α is 1.05, and with a mean phonon of 24 meV the length √(ħ/2mω) is 16.9 Å. The polaron is bound by 25.9 meV, and its mass is 0.60. With the band's anisotropy, the coupling is taken to add to the polaron's mass as α = 1.22 would in a round band. By direction and band, the masses run from about 0.25 to 0.96 or more, so one mass stands for them only roughly. None of these numbers for the electrons counts as a value, since in r²SCAN+rVV10 another valley at Γ, or a flat stretch of the band, lies within 0.05 eV of their edge, and the model leaves that out.", "Holes, at Γ: the conductivity mass is 0.53, and α uses ⟨√m⟩² = 0.68. Summed over the polar modes, α is 1.18, and with a mean phonon of 24 meV the length √(ħ/2mω) is 15.2 Å. The polaron is bound by 29.0 meV, and its mass is 0.71. With the band's anisotropy, the coupling is taken to add to the polaron's mass as α = 1.59 would in a round band. By direction and band, the masses run from about 0.21 to 1.5 or more, so one mass stands for them only roughly.", "With so narrow a calculated gap, ε∞ and a light band's mass can be far off, and the polarons' values with them.", "The remaining notes are on the crystal's structure and ground state.", "The crystal lies 50 meV per atom above another structure of this formula, one built by analogy with a form of BaCaMgAs₂, in space group Cmc2_1 too but with its atoms arranged differently."]}, "run_times": {"this_property": ["r²SCAN+rVV10 finite-difference Γ-point phonons with their ground state (10 atoms, 80 k-points): 67 s on 16 vCPUs (AMD EPYC).", "r²SCAN DFPT permittivity and Born charges with their ground state (10 atoms, 80 k-points, further k-points of its own for the field's response): 1.7 min on 16 vCPUs (Intel Xeon).", "r²SCAN+rVV10 single point with band energies, 2 runs (10 atoms, 45 k-points, bands at 56 k-points): 9 to 11 s each on 16 vCPUs.", "r²SCAN+rVV10 single point with band energies, 3 runs (10 atoms, 45 k-points): from 6 s (bands at 4 k-points) to 8 s (bands at 14 k-points) on 4 vCPUs (AMD EPYC), summing to 21 s.", "Together these used 52 vCPU-minutes."]}}